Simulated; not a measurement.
{"formula": "NbFeRh6", "space_group": "P4/mmm", "property": "magnetic moments under pressure", "method": {"name": "r²SCAN, from cells of slightly less and more volume with the shape and atoms relaxed, at 0 K", "program": "dft", "known_error": "In our tests of r²SCAN on three strongly magnetic metals, the net moment's fall with pressure was within 12% of the measured one in two of them, but three times too small in YFe₂, and in 29 crystals whose d ln m/d ln V was 1 or more, another meta-GGA found no magnetic order in half, and typically differed by a factor of two in the rest."}, "notes": ["The remaining notes are on the crystal's structure and ground state.", "r²SCAN puts the magnetic metals Cr, Fe and Co too low in energy beside many of their compounds, so one that has been made can seem unstable, most of all where that element is among its competing phases.", "r²SCAN can give a metal moments that are too large, or that the real one lacks, and can choose the wrong order."], "values": {"log_moment_slope_with_log_volume": 0.61, "hydrostatic_bulk_modulus_GPa": 258}, "structure": {"cell": {"a": 5.416, "c": 3.817}, "sites": [["Nb", "1a", 0, 0, 0], ["Fe", "1c", 0.5, 0.5, 0], ["Rh", "2f", 0, 0.5, 0], ["Rh", "4k", 0.2532, 0.2532, 0.5]], "relaxed_in": "r²SCAN", "starting_structure": "a calculated one from the Alexandria database"}, "ground_state": {"method": "r²SCAN", "program": "dft", "energy_above_hull_meV_per_atom": 14, "magnetic_order": "ferromagnetic"}, "notes_on_the_results": {"notes": ["With 2% less and more volume (steps of 0.02 in ln V), and the shape and atoms relaxed, in the same magnetic order, the pressure changes by +5.41 and −4.91 GPa, which is a bulk modulus of 258 GPa. Each 1% of volume changes a by 0.34% and c by 0.32%.", "The integral of the spin density's size, which is 0.60 μB per atom, changes by −1.21% when squeezed and by +1.23% when stretched, so d ln m/d ln V is 0.61. The net moment changes by −0.034 and +0.035 μB per formula unit."]}, "run_times": {"this_property": ["r²SCAN relaxation in a fixed cell, 5 runs (8 atoms, 784 k-points, spin-polarised): from 9 s (1 step) to 20 s (3 steps) on 16 vCPUs (AMD EPYC), summing to 68 s."]}}